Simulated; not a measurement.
{"formula": "SrCoF4", "space_group": "P2_1", "property": "refractive index and optical absorption", "method": {"name": "r²SCAN+U by independent particles, moved to HSE06's gap, without excitons, local fields, phonons or spin–orbit coupling", "program": "dft", "known_error": "We have no test on magnets, and in our tests on 54 other crystals with direct gaps over 1.2 eV, it missed the refractive index measured below the gap by 3% on average."}, "notes": ["In a magnet one shift for all transitions is crude, and those within an ion's own shell, which colour many such crystals, are missing.", "The onsets share the error of HSE06's gap. In our tests on 44 magnetic insulators of 3d metals, HSE06 missed the measured gap, mostly an edge of absorption, by 0.7 eV on average, and was usually too wide.", "The remaining notes are on the crystal's structure and ground state.", "In our tests on five chlorides and bromides, the gap in r²SCAN with a U was up to 1.5 eV too narrow. We have tested no fluoride, whose gap may be several eV too narrow.", "r²SCAN+U can choose the wrong magnetic order, or give one to a crystal that really has none.", "With a U, an order of the d orbitals can distort a crystal far more than it really does."], "caution": "Some of these results are doubtful; see the notes after them.", "values": {"refractive_index_at_long_wavelengths": 1.5, "electronic_permittivity": 2.26, "refractive_index_at_589_nm": 1.51, "refractive_index_at_589_nm_by_polarisation": {"perpendicular to the ab plane": 1.5, "along b": 1.51, "along a": 1.53}, "birefringence_at_long_wavelengths": 0.024, "birefringence_at_589_nm": 0.026, "abbe_number": 80, "onset_of_direct_absorption_at_1_per_μm_eV": 6.15, "onset_above_band_gap_eV": 1.0, "onset_of_direct_absorption_at_10_per_μm_eV": 7.4, "direct_absorption_at_589_nm_per_μm": 0, "efficiency_of_an_ideal_solar_cell_0.5_μm_thick_by_direct_absorption_percent": 0.0}, "measured": ["Measured on SrCoF4 (phase not stated): refractive index 1.496 (at 589 nm, greatest principal value).", "Measured on SrCoF4 (phase not stated): refractive index 1.492 (at 589 nm, middle principal value).", "Measured on SrCoF4 (phase not stated): refractive index 1.477 (at 589 nm, least principal value)."], "structure": {"cell": {"a": 4.036, "b": 5.639, "c": 7.531, "beta": 104.96}, "sites": [["Sr", "2a", 0.1596, 0, 0.3177], ["Co", "2a", 0.4114, 0.0566, 0.8269], ["F", "2a", 0.0881, 0.5776, 0.1734], ["F", "2a", 0.2921, 0.255, 0.5904], ["F", "2a", 0.335, 0.7638, 0.6696], ["F", "2a", 0.4681, 0.4007, 0.9251]], "relaxed_in": "r²SCAN+U (U = 2.3 eV on Co)", "starting_structure": "a calculated one from the Open Quantum Materials Database"}, "ground_state": {"method": "r²SCAN+U", "program": "dft", "energy_above_hull_meV_per_atom": 28, "magnetic_order": "antiferromagnetic"}, "notes_on_the_results": {"notes": ["Every transition is moved up by 1.19 eV, which makes the least direct gap 5.16 eV, as in HSE06. That is also its band gap, to within 0.02 eV.", "The transition across r²SCAN+U's least direct gap is forbidden or nearly so: its Kane energy 2|p|²/m is under 0.01 eV. No transition at that point up to 3.0 eV higher has a mean Kane energy of 1 eV.", "Direct absorption that is under 1 per μm, but can still matter in a thick piece, begins at the least direct gap of 5.16 eV.", "Some polarisation reaches 1 per μm at 5.18 eV, but from 5.21 to 6.14 eV none does, and only at 6.27 eV do they all. The first polarisation lies at 29° from c and the last at 7° from a, 83° apart. In between, the strongest absorption falls back to 0.00 per μm, at 5.43 eV.", "Up to 12 eV, the mean ε₂, smoothed by 0.1 eV, has peaks of 0.14 at 6.3 eV, 0.91 at 7.5 eV and 1.3 at 10.2 eV.", "A weaker band lies below the main absorption, and the onset at 1 per μm may be either's.", "The remaining notes are on the crystal's structure and ground state.", "The crystal's relaxation began in space group Cmc2_1 with 12 atoms in the primitive cell, and didn't keep that symmetry."]}, "run_times": {"this_property": ["HSE06 single point with band energies (24 atoms, 18 k-points, bands at 6 k-points, spin-polarised): 93 s on 16 vCPUs (Intel Xeon).", "r²SCAN+U single point with independent-particle optics (24 atoms, 120 k-points, 60-point k-mesh for the optics, 222 bands, k·p interpolation between the k-points, spin-polarised): 2.7 min on 16 vCPUs (Intel Xeon).", "r²SCAN+U single point with independent-particle optics (24 atoms, 120 k-points, 1 k-point for the optics, 82 empty bands, spin-polarised): 1.7 min on 16 vCPUs (Intel Xeon).", "Together these used 95 vCPU-minutes."]}}